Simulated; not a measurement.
{"formula": "AlN", "space_group": "P6_3mc", "property": "a dopant's or impurity's charge states, levels and formation energy", "of": {"defect": "Mg on Al's site"}, "series": ["Guests on Al's site in AlN (P6_3mc)", "Mg on Al's site in different crystals"], "results": {"r²SCAN": {"method": {"name": "r²SCAN supercell at one k-point, searched from several starting structures in PBEsol, corrected for its size, and set against HSE06's band edges, with the energies of the states that are stable or nearly so from a larger supercell of 156 atoms", "program": "VASP 6.6.1 for the supercells and the alignment of the band edges, and our DFT code for the host's permittivities, gap in HSE06 and competing phases, with our own scripts for the search, the relaxations and the size correction", "known_error": "As it's run here, 23 levels of single acceptors were 0.20 eV from measured ones on average, or 48% of their mean depth, and mostly too deep. It gave no value for 1 more, which may be the harder ones. The tests of the method as it's run here weren't blind: the calculation, and our rules for which values count, were refined after results on those cases had been seen, though nothing was fitted to them. With earlier builds and no larger supercell, a blind test missed our pass mark on 15 acceptors, whose depths were 0.20 eV from measured ones on average (75% of the mean depth), and mostly too large. Localised holes have come out as much as 0.8 eV too deep, which for Zn in Ga₂O₃ was 108% of the measured depth. Formation energies were checked only for 8 interstitial 3d metals in Si, and were 0.43 eV (16%) from measured ones on average, and mostly too low.", "formation_energies": "They are VASP's, all raised by 0.01 eV, which is our DFT code's difference from it on single points at a charge of −1, each with its own elements. That is because VASP's PAW files here are lighter."}, "values": {"host_band_gap_in_HSE06_eV": 5.6, "stable_charges": [0, -1], "further_charges_may_be_stable": true, "transition_levels": [{"charges": "0/-1", "rests_on": "the carrier's orbital in the distorted cell without it, which avoids self-interaction", "above_valence_band_eV": 1.07, "below_conduction_band_eV": 4.52, "kind": "hole localised at the defect"}], "formation_energy_with_fermi_level_at_valence_band_top_eV": {"0": 2.16, "-1": 3.24}, "formation_energy_with_fermi_level_in_mid_gap_eV": 0.44, "growth_for_these_energies": {"favours_the_defect": "most", "chemical_potentials_from_elements_at_0_K_eV": {"Mg": -0.85, "Al": -2.23}, "in_equilibrium_with": ["N₂ gas at 1000 K and 1 bar", "solid Mg₃N₂ from the Materials Project"]}, "unpaired_electrons": {"0": 1, "-1": 0}}, "bader_charges": {"method": "Bader's partition of r²SCAN's density in our DFT code, on VASP's structures and spins, in units of e. They are usually much smaller than formal charges.", "by_the_cell's_charge": {"−1": {"guest": 1.69, "atom_that_it_replaces": 2.5, "nearest_neighbours": [{"element": "N", "count": 4, "mean_charge": -2.49, "in_the_perfect_crystal": -2.5}]}}}, "second_code": {"method": "Our DFT code repeated the stable states in r²SCAN as single points on VASP's structures and spins, with its own PAW files and its own energies of the elements. It then searched each for a lower electronic state, with the spin free and the atoms held. The structures, the band edges, any change in a larger supercell and any hydrogen-like estimate are taken from the first calculation, so those aren't checked. For a localised carrier only the closed shell at its structure was repeated, since its energy is taken from that.", "levels_above_valence_band": {"(0/−1)": {"VASP_eV": 1.07, "dft_eV": 1.06, "difference_as_percent_of_the_gap": -0.2}}, "formation_energy_from_the_elements_in_mid_gap": {"VASP_eV": 1.8, "dft_eV": 1.82, "difference_as_percent": 0.8}, "search_by_charge": {"−1": "It found no state more than 0.05 eV lower."}}}, "HSE06": {"method": {"name": "HSE06 supercell at one k-point, with the atoms relaxed from where r²SCAN left them after a search in PBEsol, and from its own state with a further hole, and corrected for its size, with r²SCAN's changes of energy in a larger supercell of 156 atoms", "program": "Our DFT code, after the semilocal runs in VASP 6.6.1, with our own scripts for the search, the relaxations and the size correction", "known_error": "As it's run here, 22 levels of single acceptors were 0.12 eV from measured ones on average, or 29% of their mean depth. It gave no value for 2 more, which may be the harder ones. The tests of the method as it's run here weren't blind: the calculation, and our rules for which values count, were refined after results on those cases had been seen, though nothing was fitted to them. It usually binds a localised hole less deeply than the study in r²SCAN does."}, "values": {"host_band_gap_eV": 5.6, "stable_charges": [0, -1], "further_charges_may_be_stable": true, "transition_levels": [{"charges": "0/-1", "above_valence_band_eV": 0.67, "below_conduction_band_eV": 4.92}], "capture_of_a_carrier": {"charge_before": 0, "captures": "electron", "zero_phonon_line_eV": 4.92, "relaxation_energy_eV": 0.7, "mean_phonon_energy_meV": 76, "huang_rhys_factor": 9.2, "classical_barrier_to_nonradiative_capture_eV": 6.43, "emission_peak_if_radiative_eV": 4.23, "emission_width_at_300_K_eV": 0.57}}}, "DD-RSH-CAM": {"method": {"name": "DD-RSH-CAM supercell at one k-point, with the atoms relaxed from where r²SCAN left them after a search in PBEsol, and from its own state with a further hole, and corrected for its size, with r²SCAN's changes of energy in a larger supercell of 156 atoms", "program": "Our DFT code, after the semilocal runs in VASP 6.6.1, with our own scripts for the search, the relaxations and the size correction", "known_error": "As it's run here, 20 levels of single acceptors were 0.53 eV from measured ones on average, or 122% of their mean depth, and mostly too deep. We count that as a miss. It gave no value for 4 more, which may be the harder ones. The tests of the method as it's run here weren't blind: the calculation, and our rules for which values count, were refined after results on those cases had been seen, though nothing was fitted to them. Localised holes have come out over 1 eV too deep, which for Li in MgO is over 150% of the measured depth."}, "values": {"host_band_gap_eV": 6.4, "stable_charges": [1, 0, -1], "further_charges_may_be_stable": true, "transition_levels": [{"charges": "+1/0", "above_valence_band_eV": 0.56, "below_conduction_band_eV": 5.83}, {"charges": "0/-1", "above_valence_band_eV": 1.32, "below_conduction_band_eV": 5.08}], "capture_of_a_carrier": {"charge_before": 0, "captures": "electron", "zero_phonon_line_eV": 5.08, "relaxation_energy_eV": 0.91, "mean_phonon_energy_meV": 74, "huang_rhys_factor": 12.3, "classical_barrier_to_nonradiative_capture_eV": 4.74, "emission_peak_if_radiative_eV": 4.16, "emission_width_at_300_K_eV": 0.65}}}}, "agreement": "The functionals r²SCAN, HSE06 and DD-RSH-CAM agree that this defect can turn negative (an acceptor level), but not on whether it can also turn positive (a donor level): in r²SCAN and HSE06 it is stable at a charge of 0 and −1; in DD-RSH-CAM at +1, 0 and −1. A level counts here however deep it is, and needn't dope the crystal. Further charges may be stable in each. The one level that can be compared is (0/−1): r²SCAN, HSE06 and DD-RSH-CAM put it 19%, 12% and 21% of the way up their gaps, and differ by 9% of the gap. These results aren't independent: the hybrids start from r²SCAN's structures and spins, from each other's, or from their own with a further hole, and try no other charge, and r²SCAN takes HSE06's band edges.", "formation_energy_from_the_elements_in_mid_gap": {"about": "The guest comes from its element at 0 K, and any atom that it replaces returns to its own, so no compound limits their chemical potentials. The Fermi level is in the middle of HSE06's gap, and each method has its own lowest charge there. The elements have r²SCAN's structures and magnetic orders in each method, but for weak moments and moves worth under 0.05 eV, and any change that r²SCAN found in a larger supercell is added in each, unless the notes on HSE06 say otherwise. Unless it's noted otherwise, the r²SCAN and rev-vdW-DF2 values are VASP's, shifted by our DFT code's difference from it on single points in r²SCAN. The HSE06 value comes from the same code and supercells as its levels, with no dispersion forces. The rev-vdW-DF2 value comes from single points in VASP on r²SCAN's structures and spins, at each charge within 0.5 eV of the lowest in r²SCAN. HSE06's and rev-vdW-DF2's formation energies haven't been checked against measurements.", "r²SCAN": {"program": "VASP, shifted towards our DFT code", "charge": -1, "energy_eV": 1.82}, "HSE06": {"program": "our DFT code", "charge": -1, "energy_eV": 1.84, "by_charge_with_fermi_level_at_valence_band_top_eV": {"0": 3.97, "−1": 4.64}}, "rev-vdW-DF2": {"program": "VASP, shifted towards our DFT code", "charge": -1, "energy_eV": 1.75}, "agreement": {"on_the_sign": "they agree", "spread_eV": 0.09, "spread_as_percent_of_the_mean_size": 5}}, "explaining_quantities": {"about": "These are for the first supercell, and the charges that came out stable, except those whose energy is only an estimate. Each functional relaxes from the last one's structure, and stops once it's predicted to gain under 8 meV more (16 in r²SCAN, after its first step), so distances may be a few hundredths of an Å off its own minimum, or still the last one's. One k-point can split bonds that should be equal, by as much as 6% for a soft centre in a narrow gap, and so a splitting of that size doesn't show a real distortion. A guest's move off its site may be false too. Orbitals are Kohn–Sham ones at the supercell's one k-point, which misses the band edges, and count from that functional's own valence-band top with no correction for the cell's charge, so they aren't transition levels. The nearest atoms needn't all be bonded.", "host_band_edges_on_r²SCAN's_structure_with_the_mean_potentials_aligned": {"r²SCAN": {"valence_band_top_eV": 0.0, "conduction_band_bottom_eV": 4.91}, "HSE06": {"valence_band_top_eV": -0.65, "conduction_band_bottom_eV": 4.95}}, "host_static_permittivity_in_r²SCAN_principal_values": [7.8, 7.8, 9.2], "r²SCAN": {"moments_and_shares": "within VASP's atomic spheres", "nearest_atoms_of_the_replaced_atom_Å": {"N": [1.89, 1.89, 1.89, 1.9]}, "by_charge": {"0": {"nearest_atoms_Å": {"N": [1.99, 1.99, 1.99, 2.19]}, "guest_off_its_site_Å": 0.1, "largest_move_of_a_host_atom_Å": 0.19, "percent_of_the_trapped_carrier_on_the_guest": 3}, "-1": {"no_atom_moved_in_this_functional": true, "nearest_atoms_Å": {"N": [2.01, 2.02, 2.02, 2.04]}, "guest_off_its_site_Å": 0.02, "largest_move_of_a_host_atom_Å": 0.14, "the_cell's_moment_μB": 0, "highest_filled_orbital": {"eV": 0.13, "percent_on_the_guest": 2}, "lowest_empty_orbital": {"eV": 5.85, "percent_on_the_guest": 0}}}}, "HSE06": {"moments_and_shares": "Hirshfeld's and Voronoi's, in our DFT code", "nearest_atoms_of_the_replaced_atom_Å": {"N": [1.89, 1.89, 1.89, 1.9]}, "by_charge": {"0": {"nearest_atoms_Å": {"N": [1.99, 1.99, 1.99, 2.21]}, "guest_off_its_site_Å": 0.1, "largest_move_of_a_host_atom_Å": 0.21, "the_cell's_moment_μB": 1, "moment_on_the_guest_μB": 0.03, "highest_filled_orbital": {"eV": -0.13, "percent_on_the_guest": 3}, "lowest_empty_orbital": {"eV": 1.08, "percent_on_the_guest": 5}}, "-1": {"no_atom_moved_in_this_functional": true, "nearest_atoms_Å": {"N": [2.01, 2.02, 2.02, 2.04]}, "guest_off_its_site_Å": 0.02, "largest_move_of_a_host_atom_Å": 0.14, "the_cell's_moment_μB": 0, "highest_filled_orbital": {"eV": 0.1, "percent_on_the_guest": 2}, "lowest_empty_orbital": {"eV": 6.56, "percent_on_the_guest": 1}}}}, "DD-RSH-CAM": {"moments_and_shares": "Hirshfeld's and Voronoi's, in our DFT code", "nearest_atoms_of_the_replaced_atom_Å": {"N": [1.89, 1.89, 1.89, 1.9]}, "by_charge": {"+1": {"nearest_atoms_Å": {"N": [1.96, 1.96, 2.14, 2.21]}, "guest_off_its_site_Å": 0.12, "largest_move_of_a_host_atom_Å": 0.23, "the_cell's_moment_μB": 2, "moment_on_the_guest_μB": 0.08, "highest_filled_orbital": {"eV": -0.22, "percent_on_the_guest": 2}, "lowest_empty_orbital": {"eV": 1.9, "percent_on_the_guest": 8}}, "0": {"nearest_atoms_Å": {"N": [1.98, 1.98, 1.98, 2.27]}, "guest_off_its_site_Å": 0.15, "largest_move_of_a_host_atom_Å": 0.23, "the_cell's_moment_μB": 1, "moment_on_the_guest_μB": 0.04, "highest_filled_orbital": {"eV": -0.15, "percent_on_the_guest": 3}, "lowest_empty_orbital": {"eV": 2.52, "percent_on_the_guest": 6}}, "-1": {"nearest_atoms_Å": {"N": [2.02, 2.02, 2.02, 2.05]}, "guest_off_its_site_Å": 0.01, "largest_move_of_a_host_atom_Å": 0.14, "the_cell's_moment_μB": 0, "highest_filled_orbital": {"eV": 0.08, "percent_on_the_guest": 2}, "lowest_empty_orbital": {"eV": 7.45, "percent_on_the_guest": 1}}}}}, "structure": {"host": {"relaxed_in": "r²SCAN", "relaxed_by": "our DFT code", "cell": {"a": 3.107, "c": 4.979}, "sites": [["Al", "2b", "1/3", "2/3", 0], ["N", "2b", "1/3", "2/3", 0.3816]], "starting_structure": "a measured one from the Crystallography Open Database"}, "defect_in_r²SCAN": {"supercell_vectors_Å": [[7.768, 2.691, -4.979], [-1.554, 8.072, -4.979], [7.768, 2.691, 4.979]], "the_16_nearest_atoms_from_the_guest_by_charge_Å": {"0": [["N", -1.67, -0.96, -0.5], ["N", 0.0, 1.92, -0.5], ["N", 1.67, -0.96, -0.5], ["N", 0.0, 0.0, 2.19], ["N", 0.0, 0.0, -2.94], ["Al", -1.57, -0.9, -2.37], ["Al", 0.0, 1.81, -2.37], ["Al", 1.57, -0.91, -2.37], ["Al", -1.57, -2.7, 0.09], ["Al", 1.55, 2.71, 0.09], ["Al", 3.13, -0.01, 0.1], ["Al", -1.56, 2.71, 0.09], ["Al", 1.57, -2.7, 0.1], ["Al", -3.13, -0.01, 0.09], ["Al", 0.0, 1.86, 2.6], ["Al", -1.61, -0.93, 2.6]], "-1": [["N", -0.01, 1.92, -0.61], ["N", -1.67, -0.96, -0.61], ["N", 1.66, -0.96, -0.61], ["N", 0.0, 0.0, 2.04], ["Al", -1.57, -0.9, -2.47], ["Al", -0.01, 1.81, -2.47], ["Al", 1.56, -0.9, -2.47], ["N", 0.0, 0.0, -3.06], ["Al", 0.0, 1.79, 2.51], ["Al", -1.55, -0.89, 2.51], ["Al", 1.55, -0.89, 2.51], ["Al", 1.54, 2.7, 0.01], ["Al", -1.57, -2.69, 0.01], ["Al", 3.11, -0.01, 0.01], ["Al", 1.57, -2.69, 0.01], ["Al", -1.55, 2.71, 0.01]]}}}, "notes": {"on all the methods": ["Charges from +1 to −1 were calculated, in a supercell of 64 atoms whose images lie 9.6 Å apart. There, at one mean-value k-point, away from Γ, VASP relaxed 17 defect structures with PBEsol, and then, with r²SCAN, the best at each charge that the defect held. A relaxation stops, often at its first step in the second functional, once it is predicted to gain under 4 meV more in the first or 8 meV in the second (16 after its first step), and that gain is counted. One that runs out of steps may have up to 50 meV left. The size correction (after Kumagai and Oba) uses a static permittivity of 7.8 to 9.2 by axis. Of the structures in PBEsol, 4 began from random distortions, at a charge of −1. Where PBEsol left other forms near the best there, the lowest few were relaxed in r²SCAN too. That stage found no clearly lower state that is counted.", "Only the nearest neighbours are listed, so longer bonds may be left out.", "Every value leaves out spin–orbit coupling, which in r²SCAN hardly changes the host's gap.", "The host was relaxed with its symmetry kept. On a coarser k-mesh that both codes took, VASP's gap with the supercell's PAW files differs from our DFT code's in HSE06 by −0.013 eV (−0.2%), and in DD-RSH-CAM by −0.056 eV (−0.9%). The conduction-band bottom is set by our DFT code's gap, so depths below it from VASP's cells would change by as much against VASP's own.", "DD-RSH-CAM's share of exact exchange comes from the electronic permittivity in r²SCAN, and wasn't made self-consistent. Fitted to the screening in the random-phase approximation on r²SCAN's bands, its inverse range is 1.43 Å⁻¹.", "The search can still miss a lower structure. In 91 settled defects of a random sample, twelve further random starting structures at each charge that they held lowered the least energy at some Fermi level by over 0.1 eV in 11, in r²SCAN's first supercell. The median of those falls was 0.4 eV (17% of the gap), and the largest 1.9 eV. Counting unstable charges too, 27 of 424 states fell by over 0.1 eV. This record's values include no such further random structures.", "To scale any error here, 0.1 eV is 1.8% of this crystal's gap in HSE06. The tests and other runs of ours that the methods' notes cite mostly used earlier builds of the programs."], "on r²SCAN": ["Aligned by the mean electrostatic potential, HSE06's valence-band top lies 0.65 eV below r²SCAN's, and its conduction-band bottom 0.04 eV above r²SCAN's, whose gap is 4.91 eV with the supercell's settings. Unless it is said below, a deep level stays put while those edges move, so its depth changes by that edge's shift.", "With r²SCAN, VASP also relaxed the states that are stable or nearly so in a larger supercell, of 156 atoms whose images lie 12.3 Å apart, and corrected them likewise. That changed their energies by +0.01 eV at 0 with the hole trapped and −0.01 eV at −1. The results include those changes, while the structures and the relaxation that follows a capture are the first cell's. Any other charge takes the change of the nearest one that was repeated without a trapped carrier. Counting from the valence-band top, the first cell alone gave (0/−1) at 1.09 eV.", "At the level (0/−1) the hole is localised on a single N (one with 3 Al and 1 Mg neighbours). Its energy is taken from the orbital that it empties, in the distorted cell with that orbital filled, since r²SCAN would spread it out, and moves with the valence-band top from r²SCAN to HSE06. It isn't known whether the defect can turn positive, since no starting structure put a second hole into the first one's distortion.", "At a charge of −1, it has 4 N at 2.01 to 2.04 Å, where Al had 4 N at 1.89 Å. At a charge of 0 the defect has the localised hole. 57% of its orbital is on one N. The N's 3 bonds to Al, of 1.85 Å, lengthen by 0.05 Å, and its bond to Mg, of 2.04 Å, lengthens by 0.15 Å.", "The following capture's numbers are only for information, and aren't settled, since the carrier is loosely trapped, and in an earlier test in GaN such a one's emission came out 0.8 eV too low, or 23% of its gap. At a charge of 0 the defect can capture an electron from the conduction-band bottom, which frees 4.52 eV. The atoms then move, by 0.9 amu^½ Å in mass-weighted distance, and give 0.66 eV to phonons, so the emission peaks at 3.87 eV. Of that relaxation, 0.23 eV is the correction for the cell's size, mostly for the ions' polarisation beyond it. The motion and its forces are only those within the cell. By the forces that set off that motion, the phonons' mean energy is 77 meV, and so the Huang–Rhys factor is 8.5. That makes the band 0.53 eV wide at half its height in the cold, and 0.56 eV at 300 K. The two states' parabolas cross 5.7 eV up, which is the classical barrier to capture without light. Any error in HSE06's gap passes into these energies.", "These further numbers aren't settled. A state at a charge of +1 isn't counted, since some of the charge is in a band. If it is counted, then by r²SCAN's own states, at +1 and −1, without the trapped one, (+1/−1) lies 0.03 eV above the valence-band top. A carrier in a wide orbital is counted from its band edge there, and moves with it from r²SCAN to HSE06. The energy of so spread a hole depends on the cell. At its one k-point, the perfect crystal's highest filled level lies 0.10 eV below the valence-band top.", "N₂ is taken as no richer than at 1000 K and 1 bar, and all else is at 0 K. With the Fermi level less than 2.36 eV below the conduction-band bottom its energy is below zero, so it would form until it had pushed the Fermi level back.", "In GaN, two holes that spread as far over their neighbours as this one still came out about 0.2 eV too deep, or 6% of its gap, in the larger supercell. HSE06 often makes so wide a gap too narrow, by a few tenths of an eV or, in the widest, by over 2 eV, so levels may lie further from one edge or both than is given, and one just inside the true gap may be missed. The edges' error also passes into the formation energies of charged states, and of those with a shallow or localised carrier.", "The chemical potentials rest on energies at 0 K in r²SCAN, by our DFT code, of the elements, the host and any competing phases, each relaxed within its symmetry and searched for lower magnetic states in small cells. Those phases were picked from lists of known and predicted crystals by earlier calculations and learned potentials' estimates, so one may have been missed. Unmeasured cells that seem to be only the host with a little of the guest weren't counted."], "on HSE06": ["Our DFT code then relaxed the perfect cell and three of the defect's structures in HSE06, on the same lattice. The perfect cell's atoms hardly moved. The valence-band top and the gap of 5.60 eV are HSE06's by our DFT code for the crystal's own cell, whose atoms were relaxed likewise, but on a k-mesh and with its symmetry kept. That hardly changed the gap.", "At each structure's end our DFT code searched for a lower electronic state, with the net spin free. The atoms were held in that search, so it can miss a state that is lower only once they have moved. For the states that count it found none more than 0.03 eV lower.", "At a charge of +1 the defect was also relaxed from this hybrid's state at a charge of 0, with a further hole put on another N nearby, which gave no clearly lower state with that hole trapped.", "With r²SCAN, VASP also relaxed the states that are stable or nearly so in a larger supercell, of 156 atoms whose images lie 12.3 Å apart, and corrected them likewise. That changed their energies by +0.01 eV at 0 and −0.01 eV at −1. HSE06 wasn't run in that cell, and its energies at those charges are given the same changes. Any other charge takes the change of the nearest one that was repeated without a trapped carrier. Where its own hole is spread and not trapped, that state takes the change of the one without it.", "As the Fermi level rises through the gap, the defect's charge goes from 0 to −1. (0/−1) lies 0.67 eV above the valence-band top and 4.92 eV below the conduction-band bottom. No positive state was found to be stable in the gap.", "Counting from the valence-band top, the study from r²SCAN's energies, in the same gap, has (0/−1) at 1.07 eV. That study's energy at a charge of 0 isn't plain r²SCAN's, whose self-interaction tends to spread a carrier. The trapped hole's energy is taken from its orbital, as calculated in the same structure without that carrier.", "At a charge of −1, it has 4 N at 2.01 to 2.04 Å, where Al had 4 N at 1.89 Å. At a charge of 0, with one unpaired electron and 55% of the atoms' spin on one N, it has 4 N at 1.99 to 2.21 Å, where Al had 4 N at 1.89 Å.", "The defect's own relaxation in HSE06 gained 0.01 eV at 0 and 0.00 eV at −1. With self-interaction taken out, the study in r²SCAN traps a hole 1.07 eV from the valence-band top, at a charge of 0. Methods can differ by half an eV or more on such a carrier, even on one structure.", "At a charge of 0 the defect can capture an electron from the conduction-band bottom, which frees 4.92 eV. The atoms then move, by 1.0 amu^½ Å in mass-weighted distance, and give 0.70 eV to phonons, so the emission peaks at 4.23 eV. Of that relaxation, 0.22 eV is the correction for the cell's size, mostly for the ions' polarisation beyond it. The motion and its forces are only those within the cell. By the forces that set off that motion, the phonons' mean energy is 76 meV, and so the Huang–Rhys factor is 9.2. That makes the band 0.54 eV wide at half its height in the cold, and 0.57 eV at 300 K. The two states' parabolas cross 6.4 eV up, which is the classical barrier to capture without light. Any error in HSE06's gap passes into these energies. Stiff modes rule the phonons' mean energy, so the Huang–Rhys factor is a lower bound. This hybrid's light, as it's calculated here, wasn't checked against measurement.", "HSE06 often makes so wide a gap too narrow, by a few tenths of an eV or, in the widest, by over 2 eV, so levels may lie further from one edge or both than is given, and one just inside the true gap may be missed.", "The search can miss holes that are trapped on separate anions, and the hybrid was given a further start for them only where its notes say so, on one choice of atoms. So a state with several holes may lie lower than any here, by some tenths of an eV or more, which would move or add levels on the valence band's side."], "on DD-RSH-CAM": ["Our DFT code then relaxed the perfect cell and three of the defect's structures in DD-RSH-CAM, on the same lattice. The perfect cell's atoms hardly moved. The valence-band top and the gap of 6.40 eV are DD-RSH-CAM's by our DFT code for the crystal's own cell, whose atoms were relaxed likewise, but on a k-mesh and with its symmetry kept. That hardly changed the gap. DD-RSH-CAM's share of exact exchange falls from 100% at short range to 24% at long range, which is the inverse of the crystal's electronic permittivity, and is half way between at 0.3 Å.", "At each structure's end our DFT code searched for a lower electronic state, with the net spin free. The atoms were held in that search, so it can miss a state that is lower only once they have moved. For the states that count it found none more than 0.03 eV lower.", "At a charge of +1 the defect was also relaxed from this hybrid's state at a charge of 0, with a further hole put on another N nearby, which gave the state that counts, whose gain on relaxing is from there. It takes the larger supercell's change at 0, whatever is said of its own charge.", "With r²SCAN, VASP also relaxed the states that are stable or nearly so in a larger supercell, of 156 atoms whose images lie 12.3 Å apart, and corrected them likewise. That changed their energies by +0.01 eV at 0 and −0.01 eV at −1. DD-RSH-CAM wasn't run in that cell, and its energies at those charges are given the same changes. Any other charge takes the change of the nearest one that was repeated without a trapped carrier. Where its own hole is spread and not trapped, that state takes the change of the one without it.", "As the Fermi level rises through the gap, the defect's charge goes from +1 to 0, then −1. (+1/0) lies 0.56 eV above the valence-band top and 5.83 eV below the conduction-band bottom. (0/−1) lies 1.32 eV above the valence-band top and 5.08 eV below the conduction-band bottom.", "Counting from the valence-band top, the study from r²SCAN's energies, in HSE06's gap of 5.6 eV, has (0/−1) at 1.07 eV. That puts (0/−1) 4.52 eV below HSE06's conduction-band bottom. That study's energy at a charge of 0 isn't plain r²SCAN's, whose self-interaction tends to spread a carrier. The trapped hole's energy is taken from its orbital, as calculated in the same structure without that carrier.", "At a charge of −1, it has 4 N at 2.02 to 2.05 Å, where Al had 4 N at 1.89 Å. At a charge of 0, with one unpaired electron and 64% of the atoms' spin on one N, it has 4 N at 1.98 to 2.27 Å, where Al had 4 N at 1.89 Å. At a charge of +1, with two unpaired electrons and 63% of the atoms' spin on two N, it has 4 N at 1.96 to 2.21 Å, where Al had 4 N at 1.89 Å.", "The defect's own relaxation in DD-RSH-CAM gained 0.40 eV at +1, 0.03 eV at 0 and 0.01 eV at −1. With self-interaction taken out, the study in r²SCAN traps a hole 1.07 eV from the valence-band top, at a charge of 0. Methods can differ by half an eV or more on such a carrier, even on one structure.", "At a charge of 0 the defect can capture an electron from the conduction-band bottom, which frees 5.08 eV. The atoms then move, by 1.2 amu^½ Å in mass-weighted distance, and give 0.91 eV to phonons, so the emission peaks at 4.16 eV. Of that relaxation, 0.23 eV is the correction for the cell's size, mostly for the ions' polarisation beyond it. The motion and its forces are only those within the cell. By the forces that set off that motion, the phonons' mean energy is 74 meV, and so the Huang–Rhys factor is 12. That makes the band 0.61 eV wide at half its height in the cold, and 0.65 eV at 300 K. The two states' parabolas cross 4.7 eV up, which is the classical barrier to capture without light. Any error in DD-RSH-CAM's gap passes into these energies. Stiff modes rule the phonons' mean energy, so the Huang–Rhys factor is a lower bound. This hybrid's light, as it's calculated here, wasn't checked against measurement.", "The search can miss holes that are trapped on separate anions, and the hybrid was given a further start for them only where its notes say so, on one choice of atoms. So a state with several holes may lie lower than any here, by some tenths of an eV or more, which would move or add levels on the valence band's side.", "A further hole began with its spin parallel to the others. "]}, "run_times": ["HSE06 single point, with a search for lower states, in our DFT code (64 atoms): 76 s on 8 vCPUs (AMD EPYC).", "HSE06 relaxation, with a search for lower states, in our DFT code, 2 runs (64 atoms): 37 to 400 s each on 8 vCPUs (AMD EPYC).", "HSE06 band edges of the host in our DFT code, 2 runs (4 atoms): 5 to 7 s each on 16 vCPUs (AMD EPYC, Intel Xeon).", "HSE06 relaxation of the host's own cell in our DFT code (4 atoms): 16 s on 8 vCPUs (Intel Xeon).", "HSE06 relaxation, with a search for lower states, in our DFT code, 2 runs (64 atoms): 16 to 17 s each on one H100.", "DD-RSH-CAM single point, with a search for lower states, in our DFT code (64 atoms): 127 s on 8 vCPUs (AMD EPYC).", "DD-RSH-CAM relaxation, with a search for lower states, in our DFT code, 2 runs (64 atoms): 60 to 616 s each on 8 vCPUs (AMD EPYC).", "DD-RSH-CAM band edges of the host in our DFT code (4 atoms): 6 s on 16 vCPUs (AMD EPYC).", "DD-RSH-CAM relaxation of the host's own cell in our DFT code (4 atoms): 20 s on 8 vCPUs (Intel Xeon).", "DD-RSH-CAM relaxation, with a search for lower states, in our DFT code, 2 runs (64 atoms): 18 to 31 s each on one H200.", "HSE06 single point, with a search for lower states, in our DFT code (64 atoms): 12 s on one H200.", "DD-RSH-CAM single point, with a search for lower states, in our DFT code (64 atoms): 14 s on one H200.", "HSE06 single point of a reference in our DFT code, 2 runs (1 to 2 atoms): 12 to 24 s each on 8 vCPUs (AMD EPYC).", "r²SCAN single point, with a search for lower states, in our DFT code, 3 runs (64 atoms): 21 to 32 s each on 8 vCPUs (AMD EPYC).", "r²SCAN single point of a reference in our DFT code, 2 runs (1 to 2 atoms): 3 s each on 8 vCPUs (AMD EPYC)."]}